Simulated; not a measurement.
{"formula": "Ba2SrAs4", "space_group": "Fdd2", "property": "orbital make-up of the electronic states", "method": {"name": "r²SCAN+rVV10, with Löwdin's projections of the states", "program": "our DFT code", "known_error": "In our tests on 61 crystals, our DFT code and VASP agreed within 0.05 eV on a centre and 1 point on a share nine times in ten, but another choice of orbitals often changes a share by 10 to 60% of itself, and typically moves a centre by 0.1 eV, or by 0.3 for an early metal's d and 0.7 for a metal's p."}, "notes": ["Our DFT code projects the states on free atoms' orbitals, made orthogonal by Löwdin's method, and our own script averages over energy, so counts and shares are approximate.", "A shell's centre is the mean energy of the middle 80% of its filled states, over all its element's atoms, and its marks are the means around their 10% and 90% points. Its count includes its share of the bonds, so a formally empty shell has one too.", "Energies are from the valence-band top, and states are counted down to −17 eV. A shell may have gaps between its marks, so its centre is a mean and needn't be a level. Weight in a distant band can pull a mark far out, and the centre too.", "The shares of the highest filled and the lowest empty state are means over any states that are degenerate with them. Those within 0.3 eV can differ, since a flatter band nearby can outweigh that state.", "The rest of the states lies in shells that aren't named, such as most elements' outer s, or in no orbital, as between the atoms. Most metals' empty p shells aren't projected on, so their neighbours' counts and shares take in part of that weight.", "The empty d shells of Ba and Sr are projected on for the shares, and not for the counts.", "The d shells of Ba and Sr are wide enough to take in part of the neighbours' states, so their weight in the filled states can be too high.", "These states are calculated without spin–orbit coupling, which would split Ba 5p."], "caution": "The crystal's structure or ground state is in some doubt; see the notes after the results.", "values": {"filled_shells": {"Ba 5p": {"electrons_per_atom": 6.0, "centre_eV": -13.06, "lower_mark_eV": -13.5, "upper_mark_eV": -12.0}, "As 4s": {"electrons_per_atom": 1.8, "centre_eV": -9.91, "lower_mark_eV": -12.8, "upper_mark_eV": -6.8}, "As 4p": {"electrons_per_atom": 4.2, "centre_eV": -1.94, "lower_mark_eV": -5.5, "upper_mark_eV": -0.4}}, "shares_within_0.3_eV_of_the_valence_band_top_percent": {"As 4p": 75, "Ba 5d": 13, "Sr 4d": 5, "As 4s": 2, "the rest": 4}, "shares_within_0.3_eV_of_the_conduction_band_bottom_percent": {"As 4p": 39, "Ba 5d": 35, "Sr 4d": 14, "As 4s": 7, "the rest": 5}, "shares_of_the_highest_filled_state_percent": {"As 4p": 85, "Ba 5d": 4, "Sr 4d": 4, "the rest": 6}, "shares_of_the_lowest_empty_state_percent": {"As 4p": 34, "Ba 5d": 32, "Sr 4d": 22, "As 4s": 7, "the rest": 5}}, "structure": {"cell": {"a": 15.409, "b": 18.753, "c": 6.078}, "sites": [["Ba", "16b", -0.0008, 0.168, 0], ["Sr", "8a", 0, 0, 0.5172], ["As", "16b", 0.0819, 0, 0.0145], ["As", "16b", 0.0943, 0.3287, 0.9967]], "relaxed_in": "r²SCAN+rVV10", "starting_structure": "a calculated one, made by putting other elements into a structure from the Materials Project or the Crystallography Open Database and relaxing it with the learned potential PET-OMat"}, "ground_state": {"method": "r²SCAN+rVV10", "program": "our DFT code", "energy_above_hull_meV_per_atom": 7, "magnetic_order": "none"}, "notes_on_the_results": {"notes": ["The highest energy at which Ba 5p holds most of the states is −12.83 eV, and the next band begins 0.40 eV above that.", "The remaining notes are on the crystal's structure and ground state.", "At its size, the gap in r²SCAN+rVV10 is typically 20 to 40% too narrow, by our tests, and can be under half the real one."]}, "run_times": {"this_property": ["Our DFT code, r²SCAN+rVV10 single point with density of states, 2 runs (14 atoms, 6×6×6 k-mesh, 10×10×10 k-mesh for the density of states): 2.2 to 2.3 min each on 16 vCPUs (AMD EPYC).", "Of these, the runs added for the analysis of the shells (methods run: r²SCAN+rVV10) used 37 vCPU-minutes.", "Of these, the runs added for the analysis of the band edges (methods run: r²SCAN+rVV10) used 36 vCPU-minutes.", "A calculation may also rest on runs that weren't added for it."]}}